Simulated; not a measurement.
{"formula": "TlCaAcCl6", "space_group": "P-31c", "property": "relaxed structure and formation energy", "method": {"name": "r²SCAN+rVV10", "program": "our DFT code", "known_error": "On compounds with a large volume per atom in our tests, it missed measured formation enthalpies by 0.06 eV per atom and volumes by 1.7% on average."}, "notes": ["A learned potential took the relaxation's first steps, and DFT finished it. No distortion of lower symmetry was looked for, except any that an order of spins or orbitals brings, so the crystal may be unstable against one.", "The values with spin–orbit coupling rest on a further run, with no atom moved. All the others leave it out. In our tests on six compounds, our DFT code and VASP differed by 0.01 eV per atom on average in the coupling's effect on the formation energy.", "The hull is built from a list of measured and predicted phases of these elements, in the same method. Most of those were relaxed by a learned potential and then loosely by DFT, which in a few left the potential's cell as it was.", "Without spin–orbit coupling, which lowers free atoms of Tl, Pb, Bi and Po, the cohesive energy is too high.", "The formation energy is relative to hcp Tl, fcc Ca, fcc Ac and Cl₂ molecules.", "Our list of phases has no other structure of this formula, so none was compared.", "Actinium has no stable isotope, so this crystal is radioactive.", "Without spin–orbit coupling, the gap in r²SCAN+rVV10 of a halide of Tl or Pb is typically about 10% too narrow.", "With spin–orbit coupling a gap in r²SCAN+rVV10 is usually too narrow, so it needn't be nearer the real one than the gap without."], "values": {"formation_energy_eV_per_atom": -2.424, "energy_above_hull_meV_per_atom": 109, "cohesive_energy_eV_per_atom": 4.23, "band_gap_eV": 4.85, "gap_is_direct": true, "least_direct_gap_eV": 4.85, "density_g_per_cm3": 3.77, "volume_Å3_per_atom": 33.45, "magnetic_order": "none", "formation_energy_with_spin_orbit_eV_per_atom": -2.401, "band_gap_with_spin_orbit_eV": 4.49, "least_direct_gap_with_spin_orbit_eV": 4.49, "dimensions_of_bonding": 3, "is_polar": false, "nearest_neighbours_Å": {"Ca–Cl": 2.73, "Ac–Cl": 2.89, "Tl–Cl": 3.18}, "neighbours": {"Tl": "6 Cl at 3.18 Å [TlCl₆ octahedron, angles 84 to 96°]", "Ca": "6 Cl at 2.73 Å [CaCl₆ octahedron, angles 83 to 93°]", "Ac": "6 Cl at 2.89 Å [AcCl₆ octahedron, angles 78 to 95°]", "Cl": "1 Ca at 2.73 Å, 1 Ac at 2.89 Å and 1 Tl at 3.18 Å"}, "lowest_mixture_of_other_formulas": [{"formula": "TlCaCl3", "space_group": "Cmcm", "share_of_atoms": 0.556, "formation_energy_eV_per_atom": -2.191, "structure_is_from": "the Materials Project"}, {"formula": "AcCl3", "space_group": "P6_3/m", "share_of_atoms": 0.444, "formation_energy_eV_per_atom": -2.962, "structure_is_from": "the Materials Project"}], "energy_above_that_mixture_meV_per_atom": 109}, "structure": {"cell": {"a": 7.422, "c": 12.623}, "sites": [["Tl", "2b", 0, 0, 0], ["Ca", "2c", "1/3", "2/3", 0.25], ["Ac", "2d", "2/3", "1/3", 0.25], ["Cl", "12i", 0.016, 0.3751, 0.1292]], "relaxed_in": "r²SCAN+rVV10", "before_relaxation": {"source": "a calculated one from the Alexandria database", "space_group": "P-31c", "cell": {"a": 7.469, "c": 13.515}, "sites": [["Tl", "2b", 0, 0, 0], ["Ca", "2c", "1/3", "2/3", 0.25], ["Ac", "2d", "2/3", "1/3", 0.25], ["Cl", "12i", 0.0133, 0.3732, 0.1362]]}}, "notes_on_the_results": {"notes": ["Through its 6 Cl, Tl shares corners with 6 Ca and 6 Ac. Through its 6 Cl, Ca shares edges with 3 Ac, and corners with 6 Tl. Through its 6 Cl, Ac shares edges with 3 Ca, and corners with 6 Tl.", "No moments survive from a start with parallel spins.", "The band gap is direct, at Γ."]}, "run_times": {"relaxation_and_ground_state": ["The learned potential PET-MAD, first guess at the structure, which DFT may not use (18 atoms): 11 s on 4 vCPUs (AMD EPYC).", "Our DFT code, r²SCAN+rVV10 single point, 2 runs (18 atoms): 54 s (12 k-points) and 2.5 min (18 k-points, spin-polarised) on 4 vCPUs (Intel Xeon).", "Our DFT code, r²SCAN+rVV10 relaxation, 3 runs (18 atoms): from 25 s (18 k-points, 2 steps) to 2.7 min (18 k-points, 10 steps) on 16 vCPUs (Intel Xeon), summing to 3.6 min.", "Our DFT code, r²SCAN+rVV10 single point with band energies (18 atoms, 18 k-points, bands at 24 k-points): 23 s on 16 vCPUs (Intel Xeon).", "Our DFT code, r²SCAN+rVV10 single point with band energies (18 atoms, 18 k-points, bands at 3 k-points): 44 s on 4 vCPUs (Intel Xeon).", "Our DFT code, r²SCAN+rVV10+SOC single point with band energies, 2 runs (18 atoms, 12 k-points): 47 s (bands at 6 k-points) and 5.8 min (with a search for the band edges over many further k-points) on 16 vCPUs.", "Together these used 3.1 vCPU-hours."]}}